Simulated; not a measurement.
{"formula": "ScCr2VO6", "space_group": "R3", "property": "relaxed structure and formation energy", "method": {"name": "r²SCAN+U (U = 1 eV on Cr and 1 eV on V)", "program": "dft", "known_error": "On oxides and halides with a U in our tests, it missed measured formation enthalpies by 0.03 eV per atom and volumes by 1% on average. Its competing phases and elements may have used any of our builds. Put on one zero, their energies agreed within 0.13 meV per atom in nine of ten, but about one magnetic run in fifty ended in another state."}, "notes": ["A learned potential took the relaxation's first steps, and DFT finished it. No distortion of lower symmetry was looked for, except any that an order of spins or orbitals brings, so the crystal may be unstable against one.", "The hull is built from a list of measured and predicted phases of these elements, in the same method. Most of those were relaxed by a learned potential and then loosely by DFT, which in a few left the potential's cell as it was.", "The energies of the metals with a U, and of O₂, F₂ and Cl₂, each have a shift that is fitted to measured formation enthalpies.", "A label such as Cr1 counts that element's sites, in the structure's order.", "The formation energy is relative to hcp Sc (ferromagnetic in r²SCAN, unlike the real metal; the moments lower that metal by about 40 meV per Sc atom), Cr's fitted energy, V's fitted energy and O₂'s fitted energy.", "Our list of phases has no other structure of this formula, so none was compared.", "In our tests on oxides, the gap in r²SCAN with a U missed measured ones by 0.5 eV on average, and was about as often too wide as too narrow.", "r²SCAN+U can choose the wrong magnetic order, or give one to a crystal that really has none."], "caution": "Some of these results are doubtful; see the notes after them.", "structure": {"cell": {"a": 5.085, "c": 13.76}, "sites": [["Sc", "3a", 0, 0, 0], ["Cr", "3a", 0, 0, 0.2044], ["Cr", "3a", 0, 0, 0.7087], ["V", "3a", 0, 0, 0.5074], ["O", "9b", 0.031, 0.353, 0.7785], ["O", "9b", 0.0475, 0.6888, 0.2761]], "relaxed_in": "r²SCAN+U (U = 1 eV on Cr and 1 eV on V)", "before_relaxation": {"source": "a calculated one from the Alexandria database", "space_group": "R3", "cell": {"a": 5.179, "c": 13.946}, "sites": [["Sc", "3a", 0, 0, 0], ["Cr", "3a", 0, 0, 0.2057], ["Cr", "3a", 0, 0, 0.7098], ["V", "3a", 0, 0, 0.5072], ["O", "9b", 0.0319, 0.3579, 0.7775], ["O", "9b", 0.0451, 0.6838, 0.2757]]}}, "values": {"formation_energy_eV_per_atom": -2.773, "energy_above_hull_meV_per_atom": 32, "band_gap_eV": 1.58, "gap_is_direct": true, "least_direct_gap_eV": 1.58, "density_g_per_cm3": 4.78, "volume_Å3_per_atom": 10.27, "magnetic_order": "ferrimagnetic", "kind_of_order_is_decided_in_this_method": true, "net_moment_μB_per_formula_unit": 2.0, "dimensions_of_bonding": 3, "is_polar": true, "nearest_neighbours_Å": {"Cr–O": 1.97, "V–O": 2.0, "Sc–O": 2.03}, "neighbours": {"Sc": "6 O (3 at 2.03 and 3 at 2.20 Å) [ScO₆ octahedron, angles 76 to 106°]", "Cr1": "6 O (3 at 1.98 and 3 at 2.02 Å) [CrO₆ octahedron, angles 84 to 97°]", "Cr2": "6 O (3 at 1.97 and 3 at 2.04 Å) [CrO₆ octahedron, angles 80 to 98°]", "V": "6 O (3 at 2.00 and 3 at 2.06 Å) [VO₆ octahedron, angles 79 to 103°]", "O1": "2 Cr at 1.97 and 2.02 Å, 1 V at 2.00 Å and 1 Sc at 2.20 Å", "O2": "2 Cr at 1.98 and 2.04 Å, 1 Sc at 2.03 Å and 1 V at 2.06 Å"}, "shortest_distances_of_other_pairs_Å": {"Cr–V": 2.77, "Sc–Cr": 2.81, "Sc–V": 3.66, "Cr–Cr": 3.69}, "lowest_mixture_of_other_formulas": [{"formula": "Cr2O3", "space_group": "R-3c", "share_of_atoms": 0.417, "formation_energy_eV_per_atom": -2.375, "structure_is_from": "the Materials Project"}, {"formula": "Sc3CrO6", "space_group": "R-3", "share_of_atoms": 0.333, "formation_energy_eV_per_atom": -3.561, "structure_is_from": "Alexandria"}, {"formula": "V2O3", "space_group": "C2/c", "share_of_atoms": 0.25, "formation_energy_eV_per_atom": -2.517, "structure_is_from": "the Materials Project"}], "energy_above_that_mixture_meV_per_atom": 32}, "notes_on_the_results": {"notes": ["Through its 6 O, Sc shares a face with 1 Cr, edges with 3 Cr, and corners with 3 Cr and 6 V. Through its 6 O, Cr1 shares a face with 1 Sc, edges with 3 V, and corners with 3 Sc and 6 Cr (Cr–O–Cr 135 to 139°). Through its 6 O, Cr2 shares a face with 1 V, edges with 3 Sc, and corners with 6 Cr (Cr–O–Cr 135 to 139°) and 3 V. Through its 6 O, V shares a face with 1 Cr, edges with 3 Cr, and corners with 6 Sc and 3 Cr.", "Occupations of the d shells' natural orbitals, out of 1 for each spin, with U = 1 eV on Cr and 1 eV on V: Cr1, majority 0.98 × 2, 0.97, 0.29 × 2 and minority 0.25 × 2, 0.11, 0.09 × 2; Cr2, majority 0.98 × 2, 0.97, 0.32 × 2 and minority 0.24 × 2, 0.10, 0.09 × 2; V, majority 0.97 × 2, 0.25 × 2, 0.14 and minority 0.21 × 2, 0.10, 0.07 × 2.", "The electrons with a U may settle in several states, and this is the lowest that a search found in this cell.", "The band gap is direct, at a point near k = (0.33, 0.25, 0.81). Both edges of the gap belong to the majority spin. The conduction bands are as low at a point near k = (0.32, 0.25, 0.45), to within 0.01 eV. Here k is in the reciprocal axes of the conventional cell."]}, "run_times": {"relaxation_and_ground_state": ["The learned potential PET-OMat, first guess at the structure, which DFT may not use (10 atoms): 8 s on 4 vCPUs (AMD EPYC).", "r²SCAN+U single point, 21 runs: from 10 s (10 atoms, 4×4×4 k-mesh, light settings) to 56 s (20 atoms, 32 k-points, spin-polarised, light settings) on 4 vCPUs (AMD EPYC), summing to 9.9 min.", "r²SCAN+U single point, 4 runs (spin-polarised): from 12 s (10 atoms, 8×8×8 k-mesh) to 28 s (20 atoms, 256 k-points) on 16 vCPUs (AMD EPYC), summing to 67 s.", "r²SCAN+U search for the lowest filling of the orbitals, 2 runs (10 atoms, 3×3×3 k-mesh, spin-polarised, light settings): 9 to 45 s each on 4 vCPUs (AMD EPYC).", "r²SCAN+U relaxation, 3 runs (spin-polarised): from 9 s (10 atoms, 98 k-points, 5 steps) to 13 s (20 atoms, 49 k-points, 5 steps) on 16 vCPUs (AMD EPYC), summing to 33 s.", "r²SCAN+U single point with band energies, 3 runs (10 atoms, 8×8×8 k-mesh, spin-polarised): from 14 s (bands at 15 k-points) to 22 s (bands at 90 k-points) on 16 vCPUs (AMD EPYC), summing to 55 s.", "Together these used 85 vCPU-minutes."]}}